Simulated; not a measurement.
{"formula": "Cs2PaI6", "space_group": "Fm-3m", "property": "orbital make-up of the electronic states", "method": {"name": "r²SCAN+rVV10, with Löwdin's projections of the states", "program": "our DFT code", "known_error": "In our tests on 61 crystals, our DFT code and VASP agreed within 0.05 eV on a centre and 1 point on a share nine times in ten, but another choice of orbitals often changes a share by 10 to 60% of itself, and typically moves a centre by 0.1 eV, or by 0.3 for an early metal's d and 0.7 for a metal's p."}, "notes": ["Our DFT code projects the states on free atoms' orbitals, made orthogonal by Löwdin's method, and our own script averages over energy, so counts and shares are approximate.", "A shell's centre is the mean energy of the middle 80% of its filled states, over all its element's atoms, and its marks are the means around their 10% and 90% points. Its count includes its share of the bonds, so a formally empty shell has one too.", "Energies are from the valence-band top, and states are counted down to −12 eV, or −17 for Cs 5p, Pa 6d and I 5p. A shell may have gaps between its marks, so its centre is a mean and needn't be a level. Weight in a distant band can pull a mark far out, and the centre too.", "In reality the 5f states of Pa are much changed by spin–orbit coupling and by correlation, which are left out, so their figures are only a rough guide.", "The shares of the highest filled and the lowest empty state are means over any states that are degenerate with them. Those within 0.3 eV can differ, since a flatter band nearby can outweigh that state.", "The rest of the states lies in shells that aren't named, such as most elements' outer s, or in no orbital, as between the atoms. Most metals' empty p shells aren't projected on, so their neighbours' counts and shares take in part of that weight.", "The empty d shell of Cs isn't projected on, so the other atoms' shares take in part of that weight.", "The d shell of Pa is wide enough to take in part of the neighbours' states, so its weight in the filled states can be too high.", "These states are calculated without spin–orbit coupling, which would split Cs 5p and I 5p.", "The remaining notes are on the crystal's structure and ground state.", "Few compounds of Pa have been made, so a missing competing phase is likelier than usual.", "A partly filled 5f shell has several states in r²SCAN, and a calculation can end in one that is up to 0.1 eV per atom above the lowest, with another gap and another ranking of the magnetic orders.", "r²SCAN puts the filled 5f levels of protactinium too high and the empty ones too low, so the real gap may be much wider than r²SCAN's, as it was by 1.5 to 2 eV in our tests of three dioxides.", "With spin–orbit coupling a gap in r²SCAN+rVV10 is usually too narrow, so it needn't be nearer the real one than the gap without.", "r²SCAN+rVV10 can choose the wrong magnetic order, or give one to a crystal that really has none."], "caution": "The crystal's structure or ground state is in some doubt; see the notes after the results.", "structure": {"cell": {"a": 11.873}, "sites": [["Cs", "8c", 0.25, 0.25, 0.25], ["Pa", "4a", 0, 0, 0], ["I", "24e", 0.2544, 0, 0]], "relaxed_in": "r²SCAN+rVV10", "starting_structure": "a calculated one from the Open Quantum Materials Database"}, "values": {"filled_shells": {"Cs 5p": {"electrons_per_atom": 6.0, "centre_eV": -8.94, "lower_mark_eV": -9.0, "upper_mark_eV": -8.9}, "Pa 6d": {"electrons_per_atom": 2.5, "centre_eV": null, "lower_mark_eV": null, "upper_mark_eV": -2.7}, "Pa 5f": {"electrons_per_atom": 1.9, "centre_eV": -0.97, "lower_mark_eV": -2.6, "upper_mark_eV": 0.0}, "I 5p": {"electrons_per_atom": 5.3, "centre_eV": -2.72, "lower_mark_eV": -3.8, "upper_mark_eV": -1.8}}, "shares_within_0.3_eV_of_the_valence_band_top_percent": {"Pa 5f": 100}, "shares_within_0.3_eV_of_the_conduction_band_bottom_percent": {"Pa 5f": 85, "I 5p": 12, "Pa 6d": 1, "the rest": 3}, "shares_of_the_highest_filled_state_percent": {"Pa 5f": 100}, "shares_of_the_lowest_empty_state_percent": {"Pa 5f": 88, "I 5p": 9, "the rest": 3}}, "ground_state": {"method": "r²SCAN+rVV10", "program": "our DFT code", "energy_above_hull_meV_per_atom": 0, "magnetic_order": "antiferromagnetic"}, "notes_on_the_results": {"notes": ["Part of Pa 6d lies far down, among the s bands, which pull its lower mark down to −12.9 eV, and can pull its centre too, which comes out at −4.49 eV, so neither is given as a value.", "The highest energy at which Cs 5p holds most of the states is −8.90 eV, and the next band begins 4.25 eV above that.", "The remaining notes are on the crystal's structure and ground state.", "The ground state's moments on protactinium are the spins alone, without the orbital moments that spin–orbit coupling brings. The real moments on protactinium, and their order, may be quite different, or they may vanish.", "The spins lie 8.4 Å or more apart and hardly couple, so they would be paramagnetic at all but the lowest temperatures.", "The ground state's band edges weren't searched for again with spin–orbit coupling, so its gap with that may be too wide."]}, "run_times": {"this_property": ["Our DFT code, r²SCAN+rVV10 single point with density of states, 2 runs (18 atoms, 245-point k-mesh for the density of states, spin-polarised): 66 s (3×3×3 k-mesh) and 90 s (48 k-points) on 16 vCPUs (AMD EPYC)."]}}